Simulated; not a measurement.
{"formula": "ZrRh5P", "space_group": "P4/mmm", "property": "optical response and colour of a metal", "method": {"name": "r²SCAN", "program": "dft", "known_error": "In our tests on 21 metals, its reflectance near 633 nm missed the measured one by 4 percentage points in the median, but by 19 to 28 in copper, TiN and AuAl₂, and in an earlier test by 38 in VN."}, "notes": ["The spectrum is that of independent particles, without local fields or spin–orbit coupling. The free electrons' damping isn't calculated, but taken as 0.1 eV. The transitions between bands are smeared by 0.1 eV, and their lifetimes, which would smooth peaks and dips, are left out.", "A reflectance is a flat surface's at normal incidence, and the colour is that of its mirror reflection in daylight. They and ε are means over polarisations. The film is free-standing and has that mean ε, and the sunlight is AM1.5G. The sphere is far smaller than the wavelength, and a value for a range is a mean over photon energy. The dip is the lowest clear local minimum from 390 to 750 nm, and its place is only rough.", "The lowest plasmon is taken as the first energy at which ε₁ rises through zero with an ε₂ under 2, or under 5 if that zero is sharp. The strongest peak of energy loss can lie far higher. Over 8 eV ε₁ often grazes zero, so the plasmon can be many eV wide, and another zero could have counted. Its energy hasn't been tested against measurement."], "structure": {"cell": {"a": 3.906, "c": 6.744}, "sites": [["Zr", "1a", 0, 0, 0], ["Rh", "1c", 0.5, 0.5, 0], ["Rh", "4i", 0, 0.5, 0.2982], ["P", "1d", 0.5, 0.5, 0.5]], "relaxed_in": "r²SCAN", "starting_structure": "a calculated one from the Alexandria database"}, "values": {"unscreened_plasma_energy_of_free_electrons_eV": 4.84, "least_unscreened_plasma_energy_over_polarisations_eV": 4.72, "polarisation_of_plasmon_and_onset": "none, as they are those of the mean ε", "lowest_plasmon_eV": 21.96, "interband_onset_eV": null, "reflectance_percent": {"450 nm": 55, "550 nm": 51, "633 nm": 50, "650 nm": 50}, "permittivity_at_633_nm": {"ε1": 6.7, "ε2": 20}, "dip_in_reflectance": {"wavelength_nm": 560, "reflectance_percent": 50}, "interband_ε2": {"0.5 eV": 68, "0.75 eV": 54, "1 eV": 33, "1.25 eV": 26, "1.5 eV": 23, "2 eV": 21, "3 eV": 20, "5 eV": 14}, "colour_CIELAB": {"L*": 77, "a*": 0, "b*": -4, "C*": 4}, "sunlight_absorbed_by_an_opaque_piece_percent": 41, "daylight_through_a_10_nm_film_percent": 19, "width_of_hyperbolic_range_eV": 0.0, "absorption_of_a_small_sphere_in_water_um2_per_um3": {"400 to 700 nm": 11, "700 to 1350 nm": 5.2}, "mean_interband_ε2_from_800_to_2500_nm": 40}, "ground_state": {"method": "r²SCAN", "program": "dft", "energy_above_hull_meV_per_atom": 14, "magnetic_order": "none"}, "notes_on_the_results": {"notes": ["The free electrons' plasma energy is 4.84 eV (4.7 across c and 5.1 along c). The mean ε₁ first rises through zero at 1.58 eV, but with an ε₂ of 22 that is too damped to count as a plasmon. The lowest zero that is sharp, or has little loss, is the plasmon at 21.96 eV.", "Up to 8 eV, the mean ε₂ of the transitions between bands has a local peak of 25 at 2.5 eV. It is already over 1 at 0.3 eV, the lowest energy that is looked at, so no onset is given. A clear window, in which it stays under 1 just above the plasmon, is looked for only where the plasmon lies under 5 eV.", "At 633 nm, depending on the polarisation, it reflects 52% across c and 47% along c, a contrast of 4 points by the unrounded values.", "The absorption of a small sphere of it in water has no strong, clear peak between 0.5 and 5 eV, but rises to 40 μm² per μm³ by 5 eV. The sphere's plasmon needs ε₁ near −3.5 and a small ε₂.", "From 0.90 eV to 1.93 eV, ε₁ is negative for one polarisation and positive for another, and that is the widest of several such stretches. But to count as hyperbolic it has to be larger in size than ε₂ in both, and no such range is 0.05 eV wide. Within that stretch it comes nearest at 1.72 eV, where ε is 5.4 + 23i across c and −3.6 + 15i along c."]}, "run_times": {"this_property": ["r²SCAN single point with independent-particle optics (7 atoms, 576 k-points, 115 bands, k·p interpolation between the k-points): 76 s on 4 vCPUs (AMD EPYC)."]}}